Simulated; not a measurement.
{"material": "amorphous As₂₃Se₆₁Te₁₆", "nominal_atomic_percent": {"As": 23.0, "Se": 61.0, "Te": 16.0}, "how_its_cells_were_made": "A learned potential (a NEP) cooled 6 melts of about 100 atoms (starting temperature 1200 K) at 0.7 K/ps, under 0.3 GPa, and another, PET-MAD, annealed them. VASP, in r²SCAN+rVV10 without spin, then relaxed each glass's atoms and volume at 0 K. The melts were cooled under a load, which was chosen to bring six trial glasses near their measured densities. So fast a quench leaves more disorder than a real glass has, and the composition may really crystallise or unmix.", "cell": "Number 4 of 6. One cell's values scatter about the glass's.", "atoms_in_the_cell": {"As": 24, "Se": 62, "Te": 16}, "structure": {"method": "A learned potential's quench, last relaxed in r²SCAN+rVV10 by our DFT code.", "cubic_cell_side_angstrom": 14.611, "positions_angstrom": {"As": [[6.58, 14.31, 13.51], [4.47, 13.04, 4.82], [9.75, 0.66, 12.85], [3.1, 3.3, 13.14], [1.05, 9.59, 8.6], [0.91, 12.88, 9.04], [10.53, 11.38, 5.1], [13.73, 8.73, 11.09], [3.96, 10.14, 14.49], [4.45, 4.51, 7.44], [5.2, 4.8, 3.52], [3.26, 9.39, 3.12], [13.4, 4.82, 4.59], [10.5, 5.49, 2.61], [6.84, 6.12, 8.87], [12.89, 14.15, 10.58], [5.57, 12.7, 9.99], [9.91, 6.44, 5.94], [0.96, 10.92, 4.37], [11.63, 2.92, 8.0], [7.63, 13.5, 5.83], [6.69, 9.59, 8.87], [2.03, 6.27, 10.32], [5.48, 2.5, 0.8]], "Se": [[14.42, 6.31, 11.42], [3.22, 10.26, 7.59], [10.04, 13.36, 1.35], [10.32, 1.59, 9.61], [2.77, 14.25, 12.04], [0.19, 5.91, 2.98], [8.54, 1.16, 5.85], [4.02, 11.42, 1.93], [12.32, 10.66, 6.53], [4.95, 0.14, 0.6], [3.69, 8.07, 1.13], [10.77, 5.05, 8.7], [7.05, 0.04, 10.23], [14.46, 12.34, 11.08], [12.35, 3.88, 2.56], [5.96, 1.33, 11.84], [13.9, 12.21, 5.63], [13.59, 3.32, 9.31], [8.66, 8.09, 4.59], [4.49, 12.55, 12.19], [8.31, 7.91, 9.52], [8.32, 4.21, 8.71], [7.5, 11.31, 10.38], [10.85, 10.18, 3.04], [11.67, 1.94, 13.55], [6.05, 5.34, 5.68], [8.29, 1.05, 0.12], [0.18, 10.49, 2.08], [5.27, 9.26, 4.48], [10.32, 9.28, 12.49], [9.29, 4.14, 1.0], [2.85, 5.76, 13.11], [2.51, 0.09, 9.81], [3.23, 3.41, 0.98], [14.05, 9.64, 13.32], [11.32, 7.64, 11.23], [6.68, 6.85, 0.66], [10.94, 12.68, 10.36], [0.63, 6.16, 13.73], [2.19, 3.9, 10.02], [3.81, 2.57, 6.21], [11.93, 12.02, 2.0], [12.31, 6.47, 14.53], [1.72, 9.55, 10.89], [12.08, 6.89, 4.93], [13.62, 14.16, 8.28], [6.57, 13.26, 3.65], [0.19, 8.88, 5.3], [0.01, 2.02, 5.2], [6.22, 2.62, 3.1], [10.42, 13.07, 13.57], [4.76, 8.92, 10.21], [13.8, 14.03, 0.14], [8.77, 9.96, 6.0], [5.79, 7.76, 11.98], [5.52, 13.95, 6.86], [6.35, 10.39, 13.94], [5.66, 5.58, 10.98], [0.9, 2.39, 12.95], [5.78, 3.19, 8.88], [9.23, 4.66, 4.46], [3.42, 0.31, 3.69]], "Te": [[11.09, 1.34, 2.41], [1.87, 6.93, 4.71], [4.33, 8.17, 6.57], [0.66, 1.42, 0.79], [2.82, 3.84, 4.24], [8.62, 4.54, 11.87], [0.5, 7.02, 8.23], [1.23, 12.56, 0.99], [9.93, 13.97, 8.36], [11.97, 8.89, 14.6], [11.28, 3.84, 11.82], [1.03, 2.88, 7.72], [10.91, 0.63, 5.02], [8.97, 6.22, 14.18], [7.4, 9.2, 1.29], [0.88, 14.58, 3.93]]}}, "density": {"method": "The volume that VASP's r²SCAN+rVV10 gave after the learned potential's quench.", "known_error": "It was about 4% under the measured density in 32 chalcogenide glasses and films.", "g_per_cm3": 4.65}, "thermal_conductivity": {"method": "Calculated by the harmonic theory of Allen and Feldman, in r²SCAN+rVV10 without spin, by our plane-wave PAW DFT code. That relaxed the cell's atoms again at its volume, to 0.003 eV/Å, and found its force constants by perturbation theory, at 300 eV and Γ. They were interpolated to 4×4×4 wavevectors, with the long-ranged forces of the Born charges. A mode's diffusivity sums its couplings to the others by the heat flux, and we gave that sum's delta function a Gaussian's standard deviation of 0.34 meV, which is four spacings of the lower half of the modes. The modes have Bose–Einstein statistics, and the structure is frozen at every temperature. Anharmonicity, the long free paths of sound waves, any electrons' heat and a film's interfaces are left out.", "known_error": "It usually reads low, and it failed its check on changes. For about 35 chalcogenide glasses and films at room temperature, it gave a median of about 0.75 of the measured value, and 0.6 to 1.15 for eight in ten. Most bulk selenides read about 0.7, as did Ge₂Sb₂Te₅, the best-measured film, while one laboratory's films and two Te-rich glasses mostly read high. It followed the changes among bulk Ge–Ga–Se glasses, but among like tellurides it did worse than assuming none. Other temperatures are unchecked, and many such glasses soften or crystallise below 600 K.", "at_300_k_w_per_m_k": 0.149, "along_x_y_and_z_at_300_k_w_per_m_k": [0.161, 0.147, 0.14], "by_temperature_w_per_m_k": {"100 K": 0.137, "150 K": 0.144, "200 K": 0.147, "250 K": 0.148, "300 K": 0.149, "400 K": 0.15, "500 K": 0.15, "600 K": 0.151}}, "dielectric_response": {"method": "Perturbation theory in r²SCAN+rVV10 by our DFT code, on one shifted k-point, with the ions' part from the harmonic modes at Γ. One soft mode can dominate that part in a cell.", "known_error": "These weren't checked against measurements, and defect levels in a quenched cell's gap can inflate them. In 99 chalcogenide cells the electronic constant was a median 6% above that of a method in VASP, and the static one 9%. In this cell, the program warned that the k-points may be too few for this response.", "electronic_dielectric_constant": 10.0, "static_dielectric_constant": 19.8, "mean_born_charges_e": {"As": 1.86, "Se": -0.99, "Te": 1.05}}, "run_times": ["r²SCAN+rVV10 relaxation, perturbation theory with a field and Allen–Feldman sums in our DFT code (102 atoms): 1,123 s on 16 vCPUs (AMD EPYC)."]}